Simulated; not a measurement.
{"formula": "SrWO2N", "space_group": "P1", "property": "orbital make-up of the electronic states", "method": {"name": "r²SCAN, with Löwdin's projections of the states", "program": "our DFT code", "known_error": "In our tests on 61 crystals, our DFT code and VASP agreed within 0.05 eV on a centre and 1 point on a share nine times in ten, but another choice of orbitals often changes a share by 10 to 60% of itself, and typically moves a centre by 0.1 eV, or by 0.3 for an early metal's d and 0.7 for a metal's p."}, "notes": ["Our DFT code projects the states on free atoms' orbitals, made orthogonal by Löwdin's method, and our own script averages over energy, so counts and shares are approximate.", "A shell's centre is the mean energy of the middle 80% of its filled states, over all its element's atoms, and its marks are the means around their 10% and 90% points. Its count includes its share of the bonds, so a formally empty shell has one too.", "What a shell has below the lowest energy that is counted, as in the 2s bands of N, O and F, is left out, so its count can be short.", "Energies are from the Fermi level, and states are counted down to −12 eV. A shell may have gaps between its marks, so its centre is a mean and needn't be a level. Weight in a distant band can pull a mark far out, and the centre too.", "Densities of states are of both spins, and are converged to about 5%, except beside narrow peaks and in dips. Those at the Fermi level are averaged over about 0.1 eV, so beside a steep edge they take in its tail.", "The rest of the states lies in shells that aren't named, such as most elements' outer s, or in no orbital, as between the atoms. Most metals' empty p shells aren't projected on, so their neighbours' counts and shares take in part of that weight.", "The empty d shell of Sr is projected on for the shares, and not for the counts.", "The d shell of Sr is wide enough to take in part of the neighbours' states, so its weight at the Fermi level can be too high.", "These states are calculated without spin–orbit coupling, which would split W 5d."], "structure": {"cell": {"a": 5.631, "b": 8.879, "c": 8.905, "alpha": 66.46, "beta": 71.57, "gamma": 71.57}, "sites": [["Sr", "1a", 0, 0, 0], ["Sr", "1a", 0.1541, 0.5093, 0.1663], ["Sr", "1a", 0.3224, 0.0018, 0.3361], ["Sr", "1a", 0.4928, 0.503, 0.5035], ["Sr", "1a", 0.6515, 0.9992, 0.6735], ["Sr", "1a", 0.8164, 0.5077, 0.8356], ["W", "1a", 0.0868, 0.2577, 0.5753], ["W", "1a", 0.2289, 0.7538, 0.7433], ["W", "1a", 0.4147, 0.2503, 0.9316], ["W", "1a", 0.5709, 0.7406, 0.1045], ["W", "1a", 0.7213, 0.262, 0.2521], ["W", "1a", 0.9169, 0.757, 0.4067], ["O", "1a", 0.0817, 0.249, 0.0884], ["O", "1a", 0.1553, 0.0036, 0.673], ["O", "1a", 0.2132, 0.2596, 0.7585], ["O", "1a", 0.3201, 0.5037, 0.8396], ["O", "1a", 0.4148, 0.7555, 0.9115], ["O", "1a", 0.4844, 0.0086, 0.9903], ["O", "1a", 0.5675, 0.7528, 0.5903], ["O", "1a", 0.7219, 0.2568, 0.746], ["O", "1a", 0.8227, 0.0034, 0.3434], ["O", "1a", 0.91, 0.2514, 0.4219], ["O", "1a", 0.9151, 0.7558, 0.9188], ["O", "1a", 0.9814, 0.5021, 0.5032], ["N", "1a", 0.0738, 0.7518, 0.5899], ["N", "1a", 0.2376, 0.7531, 0.2518], ["N", "1a", 0.4015, 0.256, 0.4227], ["N", "1a", 0.5757, 0.2499, 0.0836], ["N", "1a", 0.6566, 0.5031, 0.1705], ["N", "1a", 0.7363, 0.7584, 0.252]], "relaxed_in": "r²SCAN", "starting_structure": "a calculated one from the Open Quantum Materials Database"}, "values": {"filled_shells": {"W 5d": {"electrons_per_atom": 3.6, "centre_eV": -5.45, "lower_mark_eV": -8.2, "upper_mark_eV": -0.6}, "O 2p": {"electrons_per_atom": 5.1, "centre_eV": -5.77, "lower_mark_eV": -8.1, "upper_mark_eV": -3.7}, "N 2p": {"electrons_per_atom": 4.2, "centre_eV": -4.76, "lower_mark_eV": -7.2, "upper_mark_eV": -2.8}}, "states_at_the_fermi_level_per_eV_per_atom": 0.15, "mean_states_per_eV_per_atom_in_ranges_from_the_fermi_level": {"−1.5 to 0 eV": 0.13, "−0.3 to 0 eV": 0.17, "0 to 0.3 eV": 0.19, "0 to 1.5 eV": 0.28}, "shares_at_the_fermi_level_percent": {"W 5d": 72, "O 2p": 14, "N 2p": 7, "Sr 4d": 4, "the rest": 3}, "states_at_the_fermi_level_per_eV_per_atom_of_its_element": {"Sr 4d": 0.028, "W 5d": 0.55, "O 2p": 0.054, "N 2p": 0.055}}, "ground_state": {"method": "r²SCAN", "program": "our DFT code", "energy_above_hull_meV_per_atom": 12, "magnetic_order": "none"}, "notes_on_the_results": {"notes": ["Within 1.5 eV of the Fermi level the density of states, per eV and atom and averaged over about 0.1 eV, is highest (0.45) at the upper end of that range. Unaveraged, it is under 0.002, as in a gap or a very light band, from about −1.92 to −1.47 eV.", "The remaining notes are on the crystal's structure and ground state.", "Another structure of this formula, one from our own calculations in space group Pmma, lies 8 meV per atom below the crystal."]}, "run_times": {"this_property": ["Our DFT code, r²SCAN single point with density of states, 2 runs (30 atoms, 175 k-points, 1,053-point k-mesh for the density of states): 15 to 17 min each on 16 vCPUs (AMD EPYC).", "Of these, the runs added for the analysis of the shells (methods run: r²SCAN) used 3.9 vCPU-hours.", "Of these, the runs added for the analysis of the Fermi level (methods run: r²SCAN) used 4.6 vCPU-hours.", "A calculation may also rest on runs that weren't added for it."]}}